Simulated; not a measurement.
{"formula": "MgZn4Ge", "space_group": "F-43m", "property": "electric field gradients and quadrupole couplings", "method": {"name": "r²SCAN", "program": "dft", "known_error": "In our tests on 74 crystals, 83 quadrupole couplings of various elements lay typically 10% from the measured ones, and within 25% four times in five, though small ones can be far off."}, "notes": ["The gradients are for atoms at rest. Vzz is the tensor's principal value of largest size. A coupling is the size of eQVzz/h, for the isotope's tabulated quadrupole moment Q (Stone, IAEA, INDC(NDS)-0833, 2021)."], "structure": {"cell": {"a": 7.313}, "sites": [["Mg", "4a", 0, 0, 0], ["Zn", "16e", 0.6254, 0.6254, 0.6254], ["Ge", "4c", 0.25, 0.25, 0.25]], "relaxed_in": "r²SCAN", "starting_structure": "a calculated one from the Alexandria database"}, "values": {"sites": {"Mg": {"Vzz_1e21_V_per_m2": 0.0}, "Zn": {"Vzz_1e21_V_per_m2": -2.59, "asymmetry": 0.0, "Vzz_axis": "along ⟨111⟩", "isotope": "67Zn", "quadrupole_coupling_size_MHz": 7.64, "highest_NQR_line_MHz": 2.29}, "Ge": {"Vzz_1e21_V_per_m2": 0.0}}}, "ground_state": {"method": "r²SCAN", "program": "dft", "energy_above_hull_meV_per_atom": 161, "magnetic_order": "none"}, "notes_on_the_results": {"notes": ["Among the atoms of Zn, Vzz lies along 4 different directions."]}, "run_times": {"this_property": ["r²SCAN single point with electric field gradients, 2 runs (6 atoms): 18 s (12×12×12 k-mesh) and 32 s (16×16×16 k-mesh) on 4 vCPUs (Intel Xeon)."]}}